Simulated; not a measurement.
{"formula": "CuAg2Zn5", "space_group": "I4/mmm", "property": "orbital make-up of the electronic states", "method": {"name": "r²SCAN, with Löwdin's projections of the states", "program": "our DFT code", "known_error": "In our tests on 61 crystals, our DFT code and VASP agreed within 0.05 eV on a centre and 1 point on a share nine times in ten, but another choice of orbitals often changes a share by 10 to 60% of itself, and typically moves a centre by 0.1 eV, or by 0.3 for an early metal's d and 0.7 for a metal's p."}, "notes": ["Our DFT code projects the states on free atoms' orbitals, made orthogonal by Löwdin's method, and our own script averages over energy, so counts and shares are approximate.", "A shell's centre is the mean energy of the middle 80% of its filled states, over all its element's atoms, and its marks are the means around their 10% and 90% points. Its count includes its share of the bonds, so a formally empty shell has one too.", "In our tests against measurement (in arXiv:1505.05245 and arXiv:2007.11150), r²SCAN put the d states of Zn and Cd 1.6 to 3.2 eV too high.", "Energies are from the Fermi level, and states are counted down to −12 eV, or −17 for Zn 3d. A shell may have gaps between its marks, so its centre is a mean and needn't be a level. Weight in a distant band can pull a mark far out, and the centre too.", "Densities of states are of both spins, and are converged to about 5%, except beside narrow peaks and in dips. Those at the Fermi level are averaged over about 0.1 eV, so beside a steep edge they take in its tail."], "caution": "Some of these results are doubtful; see the notes after them.", "structure": {"cell": {"a": 4.064, "c": 13.908}, "sites": [["Cu", "2a", 0, 0, 0], ["Ag", "4e", 0, 0, 0.2478], ["Zn", "2b", 0, 0, 0.5], ["Zn", "8g", 0, 0.5, 0.1151]], "relaxed_in": "r²SCAN", "starting_structure": "a calculated one from the Alexandria database"}, "values": {"filled_shells": {"Cu 3d": {"electrons_per_atom": 9.8, "centre_eV": -3.52, "lower_mark_eV": -4.4, "upper_mark_eV": -2.7}, "Ag 4d": {"electrons_per_atom": 9.9, "centre_eV": -5.49, "lower_mark_eV": -7.0, "upper_mark_eV": -4.4}, "Zn 3d": {"electrons_per_atom": 10.0, "centre_eV": -7.94, "lower_mark_eV": -8.5, "upper_mark_eV": -7.3}}, "states_at_the_fermi_level_per_eV_per_atom": 0.21, "mean_states_per_eV_per_atom_in_ranges_from_the_fermi_level": {"−1.5 to 0 eV": 0.25, "−0.3 to 0 eV": 0.22, "0 to 0.3 eV": 0.2, "0 to 1.5 eV": 0.21}, "shares_at_the_fermi_level_percent": {"Ag 4d": 3, "Cu 3d": 3, "Zn 3d": 1, "the rest": 92}, "states_at_the_fermi_level_per_eV_per_atom_of_its_element": {"Cu 3d": 0.058, "Ag 4d": 0.03, "Zn 3d": 0.005}}, "ground_state": {"method": "r²SCAN", "program": "our DFT code", "energy_above_hull_meV_per_atom": 34, "magnetic_order": "none"}, "notes_on_the_results": {"notes": ["Within 1.5 eV of the Fermi level the density of states, per eV and atom and averaged over about 0.1 eV, is highest (0.31) at −1.40 eV. Within 1.5 eV of the Fermi level it is lowest (0.18) at +0.60 eV.", "The rest of the states lies in shells that aren't named, such as most elements' outer s, or in no orbital, as between the atoms. At the Fermi level it is so large that the named shells are a poor description. Most metals' empty p shells aren't projected on, so their neighbours' counts and shares take in part of that weight."]}, "run_times": {"this_property": ["Our DFT code, r²SCAN single point with density of states (8 atoms, 9×9×9 k-mesh, 17×17×17 k-mesh for the density of states): 18 s on 16 vCPUs (AMD EPYC)."]}}